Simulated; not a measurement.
{"formula": "Ni6Cu5Ge", "space_group": "Immm", "property": "plasma frequency and Fermi velocity", "method": {"name": "r²SCAN", "program": "The DFT code and BoltzTraP2 26.3.1", "known_error": "In our tests on 28 metals, its plasma frequencies missed the measured ones by 13% in the median and were mostly too high, most of all in the magnets Fe and FeSn, at 1.7 and 2.6 times the measured."}, "notes": ["BoltzTraP2 interpolated the bands from 15415 irreducible k-points. The sums over the Fermi surface are at 300 K, without spin–orbit coupling. The plasma frequency is Drude's, unscreened. All electrons are taken to have one mean free path λ, which isn't calculated. Correlations that make electrons heavier are left out."], "structure": {"cell": {"a": 3.674, "b": 6.599, "c": 10.924}, "sites": [["Ni", "4g", 0, 0.2623, 0], ["Ni", "8l", 0, 0.2438, 0.3348], ["Cu", "2b", 0, 0.5, 0.5], ["Cu", "4i", 0, 0, 0.1618], ["Cu", "4j", 0.5, 0, 0.3228], ["Ge", "2c", 0.5, 0.5, 0]], "relaxed_in": "r²SCAN", "starting_structure": "a calculated one from the Alexandria database"}, "values": {"plasma_frequency_eV": 5.06, "rms_fermi_velocity_1e5_m_per_s": 4.32, "resistivity_times_mean_free_path_1e-16_ohm_m2": 9.05, "lowest_plasma_frequency_eV": 4.57, "highest_plasma_frequency_eV": 5.68, "resistivity_times_mean_free_path_along_best_axis_1e-16_ohm_m2": 7.68, "resistivity_times_mean_free_path_along_worst_axis_1e-16_ohm_m2": 10.4}, "ground_state": {"method": "r²SCAN", "program": "dft", "energy_above_hull_meV_per_atom": 55, "magnetic_order": "none"}, "notes_on_the_results": {"notes": ["The plasma frequency is 5.68 eV along b, 4.88 along a and 4.57 along c, with a root mean square of 5.06. On their own k-mesh, these sums have 0.58 states per eV and atom at the Fermi level.", "The resistivity times λ is 7.68 × 10⁻¹⁶ Ω m² along b, 9.49 along a and 10.4 along c, with a harmonic mean of 9.05."]}, "run_times": {"this_property": ["r²SCAN single point with band energies, 40 runs (12 atoms, 324 k-points): from 13 s (bands at 265 k-points) to 60 s (bands at 694 k-points) on 16 vCPUs, summing to 16 min.", "BoltzTraP2, band interpolation and Boltzmann transport, 4 runs (12 atoms, 9 bands): from 13 s (98 irreducible k-points) to 25 s (1,840 irreducible k-points) on 4 vCPUs (AMD EPYC), summing to 67 s.", "BoltzTraP2, band interpolation and Boltzmann transport, 2 runs (12 atoms, 9 bands): 2.2 min (5,546 irreducible k-points) and 14 min (15,415 irreducible k-points) on 32 vCPUs.", "Together these used 13 vCPU-hours."]}}